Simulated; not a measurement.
{"formula": "TiAs2O7", "space_group": "C2/c", "property": "point defect", "of": {"defect": "Si on As's site"}, "method": {"name": "HSE06 supercell at one k-point, with the atoms held where r²SCAN left them after a search in PBEsol, and corrected for its size", "program": "VASP 6.6.1, with our DFT code for the band gap and the permittivities, and pydefect 0.10.1 for the correction", "known_error": "Only two deep acceptors' levels were checked, which were 0.06 and 0.13 eV deeper than measured."}, "notes": ["Charges from +3 to −1 were calculated, in a supercell of 80 atoms whose images lie 10.3 Å apart. There, at one mean-value k-point, away from Γ, VASP relaxed 16 defect structures with PBEsol, and then, with r²SCAN, the best at each charge that the defect held. A relaxation stops, often at its first step in the second functional, once it is predicted to gain under 4 meV more in the first or 8 meV in the second, and that gain is counted. One that runs out of steps may have up to 50 meV left. The size correction (after Kumagai and Oba) uses a static permittivity of 14 to 21 by axis.", "Only the nearest neighbours are listed, so longer bonds may be left out.", "In such a compound of Ti, HSE06's gap may be too wide as well as too narrow, and the levels' depths err with it.", "The remaining notes are on the crystal's structure and ground state.", "In a wide-gap oxide of Ti, V, Nb, Ta, Mo or W, the gap in r²SCAN is typically 0 to 15% below the measured edge of absorption, by our tests."], "caution": "Some of these results are doubtful; see the notes after them.", "structure": {"cell": {"a": 6.903, "b": 7.973, "c": 9.459, "beta": 103.96}, "sites": [["Ti", "4a", 0, 0, 0], ["As", "8f", 0.1945, 0.3664, 0.1988], ["O", "4e", 0, 0.4716, 0.25], ["O", "8f", 0.1059, 0.1817, 0.13], ["O", "8f", 0.1296, 0.1607, 0.6466], ["O", "8f", 0.2408, 0.0086, 0.9228]], "relaxed_in": "r²SCAN", "starting_structure": "a measured one from the Crystallography Open Database"}, "values": {"host_band_gap_eV": 4.58, "stable_charges": null, "transition_levels": [{"charges": "+2/-1", "above_valence_band_eV": null, "below_conduction_band_eV": null}]}, "ground_state": {"method": "r²SCAN", "program": "our DFT code", "energy_above_hull_meV_per_atom": 0, "magnetic_order": "none"}, "notes_on_the_results": {"notes": ["VASP then ran HSE06 on four of the defect's structures and on the perfect cell, with the atoms held. Those are the states that were stable in r²SCAN or might become so, and the hybrid hasn't tested any other charge. The valence-band top is the perfect cell's highest level, moved by r²SCAN's step from its k-point to the true top, and the gap of 4.6 eV is HSE06's by our DFT code.", "The study in r²SCAN has these doubts. The closed shell at a charge of +1 came out unstable beside a stable open one, from whose structure it wasn't started. So a lower form or spin of it may have been missed, and its energy and levels aren't settled. The hybrid ran only on its structures, so a level beside a charge of +1 isn't settled here either.", "As the Fermi level rises through the gap, the defect's charge seems to go from +2 to −1. (+2/−1) isn't settled, and came out 1.25 eV above the valence-band top and 3.34 eV below the conduction-band bottom. It takes more than one electron at once (negative U), and there the charge +1 lies 0.42 eV higher and 0 lies 0.39 eV higher.", "Counting from the valence-band top, the study from r²SCAN's energies, in the same gap, has (+2/−1) at 1.10 eV. Not all of that study's levels are settled.", "At a charge of −1, it has 4 O at 1.61 to 1.66 Å, where As had 4 O at 1.66 to 1.75 Å. At a charge of +2, with one unpaired electron and 71% of the atoms' spin on one O, it has 4 O at 1.59 to 1.73 Å, where As had 4 O at 1.66 to 1.75 Å (of which 1 O is now 1.98 Å away), and lies 1.1 Å off the site, and one O atom has moved 1.4 Å off its site, and two O have formed a bond of 1.38 Å.", "At a charge of 0, HSE06 leaves a force of 1.3 eV/Å, net of any in the perfect cell, on an atom of a localised state that misses being stable by 0.39 eV, so that state might gain up to some tenths of an eV by relaxing.", "Another form of this crystal is 5 meV per atom lower, so this one may be unstable to a distortion that this supercell can't hold."]}, "run_times": {"this_property": ["Our DFT code, r²SCAN single point (20 atoms, 45 k-points): 10 s on 4 vCPUs (AMD EPYC).", "Our DFT code, HSE06 single point with band energies (20 atoms, 30 k-points, bands at 3 k-points): 74 s on 16 vCPUs (AMD EPYC).", "Our DFT code, r²SCAN single point with band energies (20 atoms, 75 k-points, bands at 4 k-points): 29 s on 4 vCPUs (AMD EPYC).", "Our DFT code, r²SCAN DFPT Γ-point phonons, permittivity and Born charges with their ground state (20 atoms, 45 k-points, further k-points of its own for the field's response): 58 s on 16 vCPUs (AMD EPYC).", "pydefect, finite-size charge corrections, 20 runs: 2 to 3 s each on 4 vCPUs (AMD EPYC), summing to 49 s.", "Its runs, timed or not, include those on the perfect crystal, and the semilocal search for the defect's structures."]}}